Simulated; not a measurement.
{"defect": "a vacancy of O", "place": "5.2 Å into the amorphous HfO₂ from interface 2, amorphous La₂O₃ over amorphous HfO₂", "stack": "amorphous La₂O₃ on amorphous HfO₂", "series": ["the O vacancy in a stack of amorphous La₂O₃ on amorphous HfO₂, by its depth at interface 2, amorphous La₂O₃ over amorphous HfO₂"], "model": "The clean cell has 210 atoms and is 11.0 × 11.0 Å in the plane. It repeats 13 Å of amorphous La₂O₃ and 12 Å of amorphous HfO₂, with no vacuum. The periodic stack has 13 Å of amorphous La₂O₃ and 12 Å of amorphous HfO₂, with two abrupt interfaces and no hydrogen. Both glasses were melted and quenched together, with walls to keep their cations from mixing, on the learned potential NEP89, and then annealed on the learned potential PET-MAD, while a restraint kept the layers from polarising along the normal. This one was chosen from 8 that r²SCAN relaxed, by their energies, gaps, built-in fields and odd coordinations. r²SCAN aged it by keeping whichever of 280 local disturbances lowered it, and relaxed its atoms and its period at a fixed area. It is one model of many possible local structures.", "method": "Plane-wave PAW DFT in our DFT code, with waves that fade out about a cutoff of 510 eV and end at 561, the one k-point (¼, ¼, ¼) and 0.01 eV of Gaussian smearing. The meta-GGA r²SCAN and the screened hybrid HSE06 each relaxed all the atoms, at a fixed lattice. The learned potential PET-MAD, which knows no charge, relaxed 36 starts near this site and proposed 8 forms. Rough neutral single points, and then the relaxed states' orbitals, suggested which charges could be stable with the Fermi level between about -0.7 and 5.0 eV on HSE06's scale below. No charge past ±4 was tried, nor past ±2 in a cell that differs from the clean one only by an O atom or an added H. r²SCAN relaxed the likeliest forms, and some that were built by rule, with the charge +2, +1, 0, −1 or −2. In each charge that it held, it also relaxed any new form among the lowest two that another learned potential found from those forms and 32 or more distortions. That search had two rounds, whose starts and forms are counted together, repeats included. The second had more and other distortions, and handed up to twice as many forms to r²SCAN. HSE06 relaxed the lowest of them and further starts, with the charge +2, +1, 0, −1 or −2. Each charge's lowest state was then solved again, in every functional, with a free spin and a search for lower electronic states. A charge counts only if it stays at the defect. Its periodic images are removed by this study's own solution of Komsa and Pasquarello's model, with a Gaussian charge and a fitted dipole between layers of calculated permittivity, lined up at the far atoms. As a check, HSE06 relaxed each state again in a cell of twice the area, without that search. A layer's band edges are calculated apart, in the same functional on a k-mesh, and lined up by the potential at its inner atoms. They are the bulk material's, and lack a thin layer's confinement, though a monolayer's are those of the lone sheet. A crystal's have r²SCAN's shift from spin–orbit coupling, which nothing else has, and a glass's lie in the tails of its bands. No energy has vibrations or temperature.", "known_errors": "Against 10 measured levels of dangling bonds at Si and SiC under SiO₂, HSE06 was 0.58 eV off on average (28% of the gap). That failed our check, as it did no better between like cases than predicting no change. On Si its +1/0 levels were on average 0.31 eV too low (28%), and its 0/−1 levels 0.13 eV too high (12%). On SiC those of a C adatom over a second-layer C, which may not be the measured centre, were 2.01 eV too high (62%). Against 46 measured levels of main-group defects in bulk crystals, placed in the middle of such stacks' channels, HSE06 gave a value for 43, and was 0.13 eV off on average (7% of the gap). That missed our marks, but beat predicting no change between like cases. Against 24 measured levels of transition metals placed likewise, HSE06 was 0.18 eV off on average (13% of the gap). That passed our check. Against 9 measured levels in insulators, which are less surely assigned, HSE06 gave a value for 7, and was 0.54 eV off on average (8% of the insulator's calculated gap), mostly too low. That missed our marks, but beat predicting no change between like cases. Against 36 measured valence offsets at insulators, HSE06 was 0.73 eV off on average (36% of their size), mostly too low. That missed our marks, but beat predicting no change between like cases. HSE06's isotropic hyperfine couplings were a median of 22% from 9 measured ones. That missed our marks, but beat predicting no change between like cases. A 4×4 k-mesh moved r²SCAN's formation energies of seven defects by up to 0.03 eV (about 1%) in a stack on Si that is 12 Å wide, and a Si vacancy's by 0.18 eV (about 5%) in one of 11 Å. The search for forms had one round unless the method says two, and it can miss a lower one, above all in a glass. After one round, a harder search put some charge over 0.1 eV lower in r²SCAN in 18 of 70 random defects, by 0.55 eV on average (19% of those formation energies) and up to 1.3. After two, a third round did so in 8 of 50 others, by 0.47 eV on average (23% of those formation energies) and up to 1.0. A state with fewer than two unpaired electrons had our DFT code's light search for lower electronic states, and its standard one lowered none of 180 such states. In 139 defects, VASP's r²SCAN levels on the same structures differed by 0.02 eV on average (0.8% of the first layer's HSE06 gap).", "notes": ["In HSE06 these atoms have left their sites in the clean stack, by up to 1.8 Å: in charge +2 and +1, Hf126. The energies and levels of such a charge include that rearrangement.", "In charge 0 the atoms ended in different forms in HSE06 and r²SCAN, so part of their difference is one of structure.", "In a cell of twice the area, charge 0 relaxed to other bonds, which is part of its change there.", "In HSE06's charge +2 the atoms that have moved or rebonded reach nearly or right across the cell, so that form may need its own periodic images. A cell of twice the area gave no check of it.", "No vacancy was annealed. An ionic glass can close up around an ionised one, so charge +2 may reach lower forms, which would raise its levels. In two bulk cells of amorphous IGZO, anneals gained 0.5 to 0.9 eV, though much of that may have been the glass's own ageing.", "A level within about 1 eV of an edge of amorphous HfO₂ may be that of a carrier which the glass traps by itself, beside the defect.", "In r²SCAN charge −2 has another spin than in HSE06.", "In the cell of twice the area, the stack rearranged far from the defect in charge +1, so that gives no check."], "conventions": "Edges, levels and orbitals count from each functional's own valence edge of amorphous La₂O₃, where that layer comes nearest to the defect. A formation energy has the Fermi level there, and exchanges atoms with O₂ molecules. Atoms keep their numbers in the clean stack. The near atoms' places count from the defect's centre, with z across the layers. Each is at its periodic image nearest that, so a bond may cross the cell's edge. An IAO charge is an atom's charge in our DFT code's intrinsic atomic orbitals. A distortion includes any shift of whole layers against each other, which so small a cell can exaggerate.", "the_site_in_the_clean_stack_in_HSE06": {"atoms": [{"atom": "O177", "bonds_angstrom": ["Hf 2.085", "Hf 2.134", "Hf 2.177"], "bond_angles_degrees": [97.1, 97.3, 149.1], "iao_charge": -0.81}], "distances_between_its_neighbours_angstrom": [3.19, 3.24, 4.07]}, "band_edges_eV": {"HSE06": {"amorphous La₂O₃": {"valence": 0.0, "conduction": 4.72}, "amorphous HfO₂": {"valence": -0.75, "conduction": 4.81}}, "HISS": {"amorphous La₂O₃": {"valence": 0.0, "conduction": 5.35}, "amorphous HfO₂": {"valence": -0.9, "conduction": 5.46}}, "TASK": {"amorphous La₂O₃": {"valence": 0.0, "conduction": 4.85}, "amorphous HfO₂": {"valence": -0.74, "conduction": 4.58}}, "r²SCAN": {"amorphous La₂O₃": {"valence": 0.0, "conduction": 3.73}, "amorphous HfO₂": {"valence": -0.66, "conduction": 3.78}}}, "lowest held charges as the Fermi level rises through the gap of amorphous La₂O₃": {"HSE06": ["+2", "0", "−1", "−2"], "HISS": ["+2", "0", "−1", "−2"], "TASK": ["+2", "0", "−1", "−2"], "r²SCAN": ["+2", "0", "−1", "−2"]}, "charge_transition_levels": [{"charges": "+2/+1", "eV": {"HSE06": 3.87, "HISS": 4.38, "TASK": 3.62, "r²SCAN": 3.13}, "against amorphous La₂O₃": {"in the gap": ["HSE06", "HISS", "TASK", "r²SCAN"]}, "in_HSE06": {"both_charges_can_be_the_lowest": false, "note": "The two charges differ in their bonds, so the distortion and any relaxation energy include that rebonding, which may have a barrier.", "from the edges of amorphous La₂O₃, eV": {"over_valence": 3.87, "under_conduction": 0.85}, "from the edges of amorphous HfO₂, eV": {"over_valence": 4.62, "under_conduction": 0.93}, "at the fixed atoms of charge +1": {"vertical_level_eV": 2.35, "relaxation_energy_eV": 1.52}}}, {"charges": "+2/0", "eV": {"HSE06": 3.65, "HISS": 4.14, "TASK": 3.36, "r²SCAN": 2.96}, "against amorphous La₂O₃": {"in the gap": ["HSE06", "HISS", "TASK", "r²SCAN"]}, "in_HSE06": {"both_charges_can_be_the_lowest": true, "note": "The two charges differ in their bonds, so the distortion and any relaxation energy include that rebonding, which may have a barrier.", "from the edges of amorphous La₂O₃, eV": {"over_valence": 3.65, "under_conduction": 1.07}, "from the edges of amorphous HfO₂, eV": {"over_valence": 4.4, "under_conduction": 1.15}}}, {"charges": "+1/0", "eV": {"HSE06": 3.44, "HISS": 3.9, "TASK": 3.1, "r²SCAN": 2.78}, "against amorphous La₂O₃": {"in the gap": ["HSE06", "HISS", "TASK", "r²SCAN"]}, "in_HSE06": {"both_charges_can_be_the_lowest": false, "note": "The two charges differ in their bonds, so the distortion and any relaxation energy include that rebonding, which may have a barrier.", "from the edges of amorphous La₂O₃, eV": {"over_valence": 3.44, "under_conduction": 1.29}, "from the edges of amorphous HfO₂, eV": {"over_valence": 4.18, "under_conduction": 1.37}, "at the fixed atoms of charge +1": {"vertical_level_eV": 4.75, "relaxation_energy_eV": 1.31}, "at the fixed atoms of charge 0": {"vertical_level_eV": 1.99, "relaxation_energy_eV": 1.45}}}, {"charges": "0/−1", "eV": {"HSE06": 4.08, "HISS": 4.65, "TASK": 3.64, "r²SCAN": 3.35}, "against amorphous La₂O₃": {"in the gap": ["HSE06", "HISS", "TASK", "r²SCAN"]}, "in_HSE06": {"both_charges_can_be_the_lowest": true, "mass_weighted_distortion_angstrom_root_u": 19.2, "note": "The two charges differ in their bonds, so the distortion and any relaxation energy include that rebonding, which may have a barrier.", "from the edges of amorphous La₂O₃, eV": {"over_valence": 4.08, "under_conduction": 0.64}, "from the edges of amorphous HfO₂, eV": {"over_valence": 4.83, "under_conduction": 0.73}, "at the fixed atoms of charge 0": {"vertical_level_eV": 4.82}, "at the fixed atoms of charge −1": {"vertical_level_eV": 2.87, "relaxation_energy_eV": 1.21}, "eV in a cell of twice the area": 4.07}}, {"charges": "−1/−2", "eV": {"HSE06": 4.31, "HISS": 4.88, "TASK": 3.89, "r²SCAN": 3.6}, "against amorphous La₂O₃": {"in the gap": ["HSE06", "HISS", "TASK", "r²SCAN"]}, "in_HSE06": {"both_charges_can_be_the_lowest": true, "mass_weighted_distortion_angstrom_root_u": 5.5, "note": "The two charges differ in their bonds, so the distortion and any relaxation energy include that rebonding, which may have a barrier.", "from the edges of amorphous La₂O₃, eV": {"over_valence": 4.31, "under_conduction": 0.42}, "from the edges of amorphous HfO₂, eV": {"over_valence": 5.06, "under_conduction": 0.5}, "at the fixed atoms of charge −1": {"vertical_level_eV": 4.96, "relaxation_energy_eV": 0.65}, "at the fixed atoms of charge −2": {"vertical_level_eV": 3.46, "relaxation_energy_eV": 0.85}, "eV in a cell of twice the area": 4.28}}], "U = E(q+1) + E(q−1) − 2E(q), in eV, by q": {"+1": {"HSE06": -0.44, "HISS": -0.49, "TASK": -0.52, "r²SCAN": -0.35}, "0": {"HSE06": 0.64, "HISS": 0.75, "TASK": 0.54, "r²SCAN": 0.57}, "−1": {"HSE06": 0.23, "HISS": 0.24, "TASK": 0.25, "r²SCAN": 0.25}}, "charge_states": [{"charge": "+2", "formation_energy_eV": {"HSE06": -1.04, "HISS": -1.66, "r²SCAN": 0.63}, "in_HSE06": {"net_spin_moment_mu_B": 0, "atoms": [{"atom": "Hf126", "bonds_angstrom": {"O192": 2.055, "O205": 2.073, "O195": 2.103, "O176": 2.114, "O208": 2.199, "O89": 2.232, "O170": 2.429}, "iao_charge": 1.57, "iao_charge_in_the_clean_stack": 1.57}, {"atom": "Hf123", "bonds_angstrom": {"O132": 1.938, "O146": 1.996, "O144": 1.998, "O196": 2.065, "O189": 2.15}, "iao_charge": 1.49, "iao_charge_in_the_clean_stack": 1.5}, {"atom": "Hf111", "bonds_angstrom": {"O150": 1.929, "O136": 2.009, "O146": 2.05, "O139": 2.08, "O171": 2.083, "O203": 2.34}, "iao_charge": 1.45, "iao_charge_in_the_clean_stack": 1.43}, {"atom": "La28", "bonds_angstrom": {"O49": 2.367, "O71": 2.413, "O166": 2.454, "O69": 2.471, "O43": 2.615, "O87": 2.645}, "iao_charge": 1.19, "iao_charge_in_the_clean_stack": 1.21}, {"atom": "O64", "bonds_angstrom": {"La21": 2.23, "La17": 2.365, "La35": 2.432, "La26": 2.684}, "bond_angles_degrees": [94.2, 94.6, 96.1, 98.6, 118.3, 143.4], "iao_charge": -0.66, "iao_charge_in_the_clean_stack": -0.69}, {"atom": "O82", "bonds_angstrom": {"Hf95": 2.109, "Hf119": 2.129, "Hf127": 2.193}, "bond_angles_degrees": [100.1, 101.9, 103.9], "iao_charge": -0.8, "iao_charge_in_the_clean_stack": -0.81}, {"atom": "Hf124", "bonds_angstrom": {"O151": 2.003, "O163": 2.033, "O149": 2.076, "O144": 2.092, "O165": 2.295, "O196": 2.452, "O147": 2.714}, "iao_charge": 1.57, "iao_charge_in_the_clean_stack": 1.54}, {"atom": "Hf92", "bonds_angstrom": {"O62": 1.941, "O200": 1.963, "O135": 2.089, "O179": 2.232, "O42": 2.24, "O134": 2.245}, "iao_charge": 1.48, "iao_charge_in_the_clean_stack": 1.51}], "distances_across_the_defect_angstrom": {"Hf123–Hf111": 3.71, "Hf126–Hf111": 4.87, "Hf126–Hf123": 5.43}, "new_bonds_angstrom": {"La26–O64": 2.68, "La27–O207": 2.91, "La35–O80": 2.79, "Hf107–O140": 2.8, "Hf108–O194": 2.27, "Hf111–O203": 2.34, "Hf117–O160": 2.32, "Hf124–O147": 2.71, "Hf126–O170": 2.43, "Hf126–O176": 2.11, "Hf126–O195": 2.1, "Hf126–O208": 2.2, "Hf128–O206": 2.31}, "broken_bonds_angstrom": {"La28–O64": 3.78, "O82–Hf124": 2.84, "Hf92–O194": 3.74, "Hf106–O172": 3.14, "Hf108–O208": 3.42, "Hf117–O195": 2.91, "Hf126–O150": 3.54, "Hf126–O167": 3.96, "Hf130–O152": 2.89}, "largest_move_of_a_host_atom_angstrom": {"within 5 Å": 1.85, "beyond": 0.92}, "included_correction_for_periodic_images_eV": 0.16, "near_atoms_angstrom": {"O146": [-1.58, 1.0, 0.48], "Hf111": [0.03, 2.26, 0.48], "Hf123": [-2.3, -0.3, -0.86], "O150": [1.64, 1.85, -0.51], "O136": [0.76, 1.31, 2.1], "O196": [-1.01, -0.86, -2.37], "O205": [1.83, -1.46, -1.54], "O89": [2.34, -0.79, 1.73], "Hf110": [0.62, -0.58, 2.97], "O133": [0.19, -3.09, 0.23], "O132": [-2.47, -1.99, 0.07], "Hf93": [0.27, -2.78, -1.76], "O173": [-1.04, 2.08, -2.46], "O141": [-1.37, 0.14, 3.14], "O167": [1.6, 1.0, -2.95], "O84": [-0.63, -2.27, 2.67], "Hf126": [3.39, -1.21, -0.19], "O139": [-1.2, 3.34, 1.76], "O171": [-0.57, 3.9, -0.65], "Hf95": [-0.31, 0.68, -3.92], "O189": [-4.06, 0.21, 0.27], "O192": [4.25, 0.6, 0.25], "O203": [1.47, 3.98, 1.14], "O144": [-3.78, -0.5, -2.18], "O176": [3.07, -3.13, 0.62], "O165": [-1.47, -3.41, -2.68], "O208": [4.16, -0.51, -2.13], "O82": [-2.39, 0.86, -4.2], "Hf124": [-2.93, -1.85, -3.53], "Hf119": [-2.79, 2.78, -3.36], "O134": [0.67, 2.68, -4.41], "O170": [4.76, -1.33, 1.81], "O195": [5.27, -2.1, -0.5], "O151": [-1.71, -2.0, -5.11], "O163": [-4.19, -3.26, -2.79], "O179": [0.82, 5.29, -4.12], "O147": [-2.64, -4.36, -4.53], "O149": [-4.59, -1.68, -4.77], "Hf127": [-2.61, 1.32, -6.33], "O42": [2.87, 3.51, -5.59], "Hf92": [0.79, 4.2, -6.06], "La35": [2.53, -3.11, -6.79], "O200": [0.64, 2.85, -7.48], "O135": [-0.98, 5.3, -6.06], "O87": [4.97, -1.88, -7.2], "O62": [1.56, -5.41, -7.18], "La26": [-0.7, -4.62, -8.34], "O64": [1.63, -3.45, -9.02], "La21": [0.72, -1.71, -10.07], "O166": [-4.04, -2.39, -9.33], "La28": [4.74, -1.46, -9.81], "O49": [-5.17, 0.64, -9.68], "O71": [2.65, -0.63, -10.67], "La17": [2.75, 5.49, -9.37], "O43": [4.42, -4.01, -10.29], "O69": [-5.2, -1.94, -11.99]}}, "higher_forms_without_the_electronic_search": {"r²SCAN": [{"eV_higher": 0.54, "net_spin_moment_mu_B": 0, "new_bonds_angstrom": {"La24–O70": 2.87, "La26–O64": 2.69, "La27–O207": 2.9, "La35–O80": 2.94, "Hf105–O139": 2.76, "Hf108–O194": 2.27, "Hf111–O203": 2.25, "Hf124–O147": 2.67, "Hf126–O208": 2.11, "Hf128–O206": 2.31}, "broken_bonds_angstrom": {"La28–O64": 3.74, "Hf92–O194": 3.67, "Hf108–O208": 3.65, "Hf126–O167": 2.98}}]}}, {"charge": "+1", "formation_energy_eV": {"HSE06": 2.83, "HISS": 2.72, "r²SCAN": 3.76}, "in_HSE06": {"net_spin_moment_mu_B": 1, "atoms": [{"atom": "Hf126", "bonds_angstrom": {"O192": 2.044, "O205": 2.065, "O195": 2.101, "O176": 2.114, "O208": 2.217, "O89": 2.239, "O170": 2.404}, "iao_charge": 1.56, "iao_charge_in_the_clean_stack": 1.57}, {"atom": "Hf123", "bonds_angstrom": {"O132": 1.946, "O146": 2.006, "O144": 2.031, "O196": 2.152, "O189": 2.238}, "iao_charge": 1.31, "iao_charge_in_the_clean_stack": 1.5}, {"atom": "Hf111", "bonds_angstrom": {"O150": 1.941, "O136": 1.987, "O146": 2.049, "O171": 2.101, "O139": 2.159, "O203": 2.738}, "iao_charge": 1.3, "iao_charge_in_the_clean_stack": 1.43}, {"atom": "La28", "bonds_angstrom": {"O49": 2.37, "O71": 2.41, "O166": 2.451, "O69": 2.48, "O43": 2.618, "O87": 2.634}, "iao_charge": 1.19, "iao_charge_in_the_clean_stack": 1.21}, {"atom": "O64", "bonds_angstrom": {"La21": 2.225, "La17": 2.363, "La35": 2.448, "La26": 2.694}, "bond_angles_degrees": [93.9, 94.2, 96.0, 98.2, 118.7, 143.7], "iao_charge": -0.67, "iao_charge_in_the_clean_stack": -0.69}, {"atom": "Hf92", "bonds_angstrom": {"O62": 1.946, "O200": 1.967, "O135": 2.085, "O179": 2.229, "O134": 2.233, "O42": 2.242}, "iao_charge": 1.48, "iao_charge_in_the_clean_stack": 1.51}, {"atom": "O194", "bonds_angstrom": {"Hf114": 2.072, "Hf106": 2.121, "Hf108": 2.301, "La35": 2.439}, "bond_angles_degrees": [98.6, 99.5, 101.4, 106.3, 111.7, 134.0], "iao_charge": -0.75, "iao_charge_in_the_clean_stack": -0.76}, {"atom": "Hf106", "bonds_angstrom": {"O183": 2.067, "O55": 2.075, "O179": 2.106, "O194": 2.121, "O162": 2.217, "O152": 2.233, "O157": 2.389}, "iao_charge": 1.55, "iao_charge_in_the_clean_stack": 1.56}], "distances_across_the_defect_angstrom": {"Hf123–Hf111": 3.37, "Hf126–Hf111": 4.79, "Hf126–Hf123": 5.5}, "new_bonds_angstrom": {"La26–O64": 2.69, "La27–O207": 3.07, "La35–O80": 2.84, "Hf108–O194": 2.3, "Hf117–O160": 2.38, "Hf126–O170": 2.4, "Hf126–O176": 2.11, "Hf126–O195": 2.1, "Hf126–O208": 2.22, "Hf128–O206": 2.33}, "broken_bonds_angstrom": {"La28–O64": 3.77, "Hf92–O194": 3.73, "Hf106–O172": 3.01, "Hf108–O208": 3.39, "Hf117–O195": 2.86, "Hf126–O150": 3.57, "Hf126–O167": 3.95}, "largest_move_of_a_host_atom_angstrom": {"within 5 Å": 1.84, "beyond": 0.94}, "hirshfeld_spins": {"Hf123": 0.33, "Hf111": 0.28, "O146": 0.05}, "hyperfine_couplings_MHz": [{"atom": "Hf111", "isotope": "Hf-177", "isotropic": 164.3, "principal_values": [154.2, 158.3, 180.4]}, {"atom": "Hf123", "isotope": "Hf-177", "isotropic": 150.5, "principal_values": [132.6, 142.8, 176.1]}, {"atom": "O146", "isotope": "O-17", "isotropic": -18.1, "principal_values": [-30.1, -12.2, -11.9]}, {"atom": "O196", "isotope": "O-17", "isotropic": -12.7, "principal_values": [-21.3, -8.6, -8.2]}], "localised_orbitals": [{"eV": 2.77, "spin": "up", "filling": 1.0, "share_on_the_near_atoms": 0.88, "largest_shares": {"Hf123": 0.26, "Hf111": 0.22, "O146": 0.11, "O196": 0.07}}, {"eV": 4.53, "spin": "down", "filling": 0.0, "share_on_the_near_atoms": 0.73, "largest_shares": {"Hf123": 0.19, "Hf111": 0.14, "O146": 0.06, "Hf110": 0.06}}], "included_correction_for_periodic_images_eV": 0.03, "near_atoms_angstrom": {"Hf111": [-0.06, 2.06, 0.37], "O146": [-1.92, 1.23, 0.54], "Hf123": [-2.22, -0.27, -0.77], "O136": [0.7, 1.29, 2.04], "O150": [1.66, 1.89, -0.52], "O196": [-1.04, -0.88, -2.47], "O205": [1.86, -1.46, -1.56], "O89": [2.32, -0.79, 1.72], "Hf110": [0.58, -0.59, 2.94], "O133": [0.19, -3.1, 0.23], "O132": [-2.46, -1.98, 0.11], "Hf93": [0.27, -2.75, -1.74], "O173": [-1.02, 2.06, -2.46], "O141": [-1.43, 0.11, 3.12], "O167": [1.61, 0.99, -2.96], "O84": [-0.65, -2.29, 2.68], "Hf126": [3.4, -1.21, -0.2], "O171": [-0.55, 3.83, -0.65], "O139": [-1.07, 3.37, 1.75], "O189": [-4.12, 0.15, 0.32], "O192": [4.23, 0.61, 0.24], "O144": [-3.71, -0.46, -2.13], "O176": [3.09, -3.13, 0.62], "O203": [1.57, 4.12, 1.12], "O208": [4.18, -0.51, -2.15], "O152": [1.13, -3.24, -3.52], "O183": [1.2, -4.61, -1.38], "O162": [2.07, 4.0, -2.2], "O134": [0.68, 2.69, -4.41], "O170": [4.73, -1.32, 1.8], "O195": [5.28, -2.08, -0.5], "O55": [3.96, -3.7, -2.35], "Hf106": [2.45, -4.96, -2.99], "O179": [0.82, 5.31, -4.12], "O157": [4.17, 4.48, -3.54], "O42": [2.9, 3.52, -5.59], "Hf108": [5.14, -3.19, -3.99], "O194": [3.34, -4.36, -4.82], "Hf92": [0.81, 4.2, -6.05], "La35": [2.55, -3.12, -6.76], "O200": [0.66, 2.85, -7.47], "O135": [-0.96, 5.3, -6.06], "Hf114": [4.37, 5.08, -5.71], "O87": [4.99, -1.87, -7.2], "O62": [1.56, -5.41, -7.18], "La26": [-0.68, -4.62, -8.32], "O64": [1.65, -3.45, -9.01], "La21": [0.74, -1.71, -10.06], "O166": [-4.02, -2.39, -9.32], "O49": [-5.16, 0.64, -9.67], "La28": [4.76, -1.46, -9.79], "O71": [2.67, -0.65, -10.68], "La17": [2.77, 5.5, -9.35], "O43": [4.44, -4.01, -10.29], "O69": [-5.19, -1.94, -11.98]}}, "higher_forms_without_the_electronic_search": {"HSE06": [{"eV_higher": 0.07, "net_spin_moment_mu_B": 1, "new_bonds_angstrom": {"La26–O64": 2.69, "La35–O80": 2.92, "Hf108–O194": 2.3, "Hf126–O208": 2.15, "Hf128–O206": 2.32}, "broken_bonds_angstrom": {"La28–O64": 3.79, "Hf92–O194": 3.66, "Hf108–O208": 3.63}}], "r²SCAN": [{"eV_higher": 0.06, "net_spin_moment_mu_B": 1, "new_bonds_angstrom": {"La26–O64": 2.69, "La35–O80": 2.89, "Hf108–O194": 2.31, "Hf126–O208": 2.15, "Hf128–O206": 2.34}, "broken_bonds_angstrom": {"La28–O64": 3.77, "Hf92–O194": 3.66, "Hf108–O208": 3.61}}, {"eV_higher": 0.55, "net_spin_moment_mu_B": 1, "new_bonds_angstrom": {"Hf111–O203": 2.52}}]}}, {"charge": "0", "formation_energy_eV": {"HSE06": 6.26, "HISS": 6.62, "r²SCAN": 6.55}, "in_HSE06": {"net_spin_moment_mu_B": 0, "atoms": [{"atom": "Hf126", "bonds_angstrom": {"O205": 2.011, "O150": 2.014, "O192": 2.025, "O89": 2.152, "O167": 2.384}, "iao_charge": 1.33, "iao_charge_in_the_clean_stack": 1.57}, {"atom": "Hf123", "bonds_angstrom": {"O132": 1.971, "O146": 2.03, "O144": 2.083, "O196": 2.108, "O133": 2.151}, "iao_charge": 1.3, "iao_charge_in_the_clean_stack": 1.5}, {"atom": "Hf111", "bonds_angstrom": {"O136": 1.98, "O150": 2.002, "O146": 2.047, "O139": 2.088, "O171": 2.104}, "iao_charge": 1.19, "iao_charge_in_the_clean_stack": 1.43}, {"atom": "La28", "bonds_angstrom": {"O49": 2.381, "O71": 2.434, "O166": 2.462, "O69": 2.495, "O87": 2.525, "O43": 2.637}, "iao_charge": 1.19, "iao_charge_in_the_clean_stack": 1.21}, {"atom": "O64", "bonds_angstrom": {"La21": 2.209, "La17": 2.346, "La35": 2.496, "La26": 2.664}, "bond_angles_degrees": [94.2, 95.4, 95.8, 98.5, 117.7, 143.4], "iao_charge": -0.67, "iao_charge_in_the_clean_stack": -0.69}, {"atom": "Hf92", "bonds_angstrom": {"O62": 1.927, "O200": 1.974, "O135": 2.11, "O42": 2.16, "O179": 2.178, "O134": 2.351}, "iao_charge": 1.47, "iao_charge_in_the_clean_stack": 1.51}, {"atom": "O194", "bonds_angstrom": {"Hf114": 2.053, "Hf106": 2.124, "Hf108": 2.406, "La35": 2.432}, "bond_angles_degrees": [97.5, 99.3, 101.8, 104.1, 113.3, 134.4], "iao_charge": -0.75, "iao_charge_in_the_clean_stack": -0.76}, {"atom": "Hf99", "bonds_angstrom": {"O203": 2.028, "O201": 2.038, "O176": 2.045, "O183": 2.117, "O63": 2.162, "O172": 2.189}, "iao_charge": 1.56, "iao_charge_in_the_clean_stack": 1.59}], "distances_across_the_defect_angstrom": {"Hf126–Hf111": 3.16, "Hf123–Hf111": 3.16, "Hf126–Hf123": 3.7}, "new_bonds_angstrom": {"La26–O64": 2.66, "La35–O80": 2.72, "Hf107–O140": 2.33, "Hf108–O194": 2.41, "Hf123–O133": 2.15, "Hf128–O206": 2.62}, "broken_bonds_angstrom": {"La28–O64": 3.87, "Hf92–O194": 3.69, "Hf99–O133": 3.48, "Hf119–O140": 3.04, "Hf123–O189": 3.25, "Hf130–O152": 3.2}, "largest_move_of_a_host_atom_angstrom": {"within 5 Å": 1.1, "beyond": 0.91}, "localised_orbitals": [{"eV": 2.32, "spin": "both", "filling": 1.0, "share_on_the_near_atoms": 0.88, "largest_shares": {"Hf126": 0.2, "Hf111": 0.2, "Hf123": 0.19, "O146": 0.06}}, {"eV": 4.71, "spin": "both", "filling": 0.0, "share_on_the_near_atoms": 0.71, "largest_shares": {"Hf111": 0.13, "Hf126": 0.13, "Hf110": 0.1, "Hf123": 0.1}}], "included_correction_for_periodic_images_eV": 0.0, "near_atoms_angstrom": {"Hf123": [-1.63, -0.53, -0.62], "Hf126": [2.02, 0.02, -0.4], "Hf111": [-0.21, 2.09, 0.45], "O133": [-0.43, -2.24, -0.13], "O146": [-2.0, 1.1, 0.54], "O150": [1.63, 1.99, -0.32], "O136": [0.61, 1.43, 2.13], "O89": [2.15, -0.67, 1.63], "O196": [-0.8, -0.84, -2.53], "O205": [1.93, -1.5, -1.72], "Hf110": [0.49, -0.53, 2.91], "O132": [-2.72, -1.81, 0.41], "O167": [1.87, 0.92, -2.61], "Hf93": [0.29, -2.72, -1.94], "O173": [-1.07, 2.07, -2.55], "O141": [-1.51, 0.13, 3.15], "O84": [-0.73, -2.24, 2.7], "O144": [-3.33, -0.45, -1.82], "O171": [-0.59, 3.82, -0.68], "O192": [3.94, 0.51, 0.01], "O139": [-1.11, 3.49, 1.71], "O176": [3.16, -3.26, 0.71], "O183": [1.11, -4.42, -1.22], "O203": [1.72, 4.24, 1.2], "O201": [-0.02, -4.48, 1.65], "O134": [0.82, 2.51, -4.34], "Hf99": [1.79, -4.78, 0.76], "O63": [2.26, -4.36, 2.82], "Hf106": [2.49, -4.97, -2.88], "O172": [3.36, 5.48, -0.58], "O179": [0.93, 5.17, -4.15], "Hf108": [5.13, -3.03, -3.97], "O42": [2.95, 3.55, -5.59], "O194": [3.31, -4.39, -4.75], "Hf92": [0.92, 4.12, -6.06], "La35": [2.45, -3.19, -6.68], "O135": [-0.95, 5.1, -6.03], "O200": [0.74, 2.75, -7.46], "Hf114": [4.43, 5.14, -5.64], "O87": [5.17, -1.8, -7.26], "O62": [1.53, -5.46, -7.22], "La26": [-0.68, -4.69, -8.31], "O64": [1.61, -3.51, -9.01], "La21": [0.77, -1.76, -10.05], "O166": [-4.01, -2.55, -9.31], "O49": [-5.1, 0.64, -9.67], "La28": [4.82, -1.48, -9.75], "O71": [2.71, -0.68, -10.66], "La17": [2.79, 5.49, -9.35], "O43": [4.44, -4.03, -10.29], "O69": [-5.16, -1.95, -11.97]}}, "change of HSE06's formation energy in a cell of twice the area, eV": 0.01, "higher_forms_without_the_electronic_search": {"r²SCAN": [{"eV_higher": 0.07, "net_spin_moment_mu_B": 0, "new_bonds_angstrom": {"La26–O64": 2.66, "La35–O80": 2.73, "Hf107–O140": 2.36, "Hf108–O194": 2.42, "Hf123–O133": 2.16, "Hf128–O206": 2.65}, "broken_bonds_angstrom": {"La28–O64": 3.85, "Hf92–O194": 3.67, "Hf99–O133": 3.49, "Hf119–O140": 3.03, "Hf123–O189": 3.28, "Hf130–O152": 3.15}}, {"eV_higher": 0.39, "net_spin_moment_mu_B": 0, "new_bonds_angstrom": {"La26–O64": 2.73, "La27–O207": 3.02, "Hf108–O194": 2.33, "Hf117–O160": 2.38, "Hf125–O139": 2.62, "Hf126–O170": 2.38, "Hf126–O176": 2.13, "Hf126–O195": 2.11, "Hf126–O208": 2.24, "Hf128–O206": 2.35}, "broken_bonds_angstrom": {"La28–O64": 3.7, "Hf92–O194": 3.67, "Hf108–O208": 3.35, "Hf126–O150": 3.5, "Hf126–O167": 3.92}}]}}, {"charge": "−1", "formation_energy_eV": {"HSE06": 10.34, "HISS": 11.27, "r²SCAN": 9.9}, "in_HSE06": {"net_spin_moment_mu_B": 1, "atoms": [{"atom": "Hf126", "bonds_angstrom": {"O205": 1.98, "O150": 2.015, "O192": 2.056, "O89": 2.219, "O167": 2.3}, "iao_charge": 1.3, "iao_charge_in_the_clean_stack": 1.57}, {"atom": "Hf123", "bonds_angstrom": {"O132": 1.966, "O146": 2.019, "O144": 2.06, "O196": 2.153, "Hf126": 3.774}, "iao_charge": 1.11, "iao_charge_in_the_clean_stack": 1.5}, {"atom": "Hf111", "bonds_angstrom": {"O136": 1.985, "O150": 2.009, "O146": 2.024, "O139": 2.072, "O171": 2.098}, "iao_charge": 1.19, "iao_charge_in_the_clean_stack": 1.43}, {"atom": "Hf93", "bonds_angstrom": {"O165": 2.054, "O205": 2.055, "O133": 2.058, "O183": 2.066, "O152": 2.129, "O196": 2.382}, "iao_charge": 1.31, "iao_charge_in_the_clean_stack": 1.5}, {"atom": "O189", "bonds_angstrom": {"Hf98": 2.12, "Hf105": 2.128, "Hf117": 2.133}, "bond_angles_degrees": [101.2, 101.4, 157.2], "iao_charge": -0.8, "iao_charge_in_the_clean_stack": -0.81}], "distances_across_the_defect_angstrom": {"Hf126–Hf111": 3.18, "Hf123–Hf111": 3.21, "Hf126–Hf123": 3.77}, "broken_bonds_angstrom": {"Hf123–O189": 3.01}, "largest_move_of_a_host_atom_angstrom": {"within 5 Å": 0.36, "beyond": 0.16}, "hirshfeld_spins": {"Hf123": 0.4, "Hf93": 0.27, "Hf111": 0.07}, "hyperfine_couplings_MHz": [{"atom": "Hf123", "isotope": "Hf-177", "isotropic": 130.6, "principal_values": [114.4, 124.6, 153.0]}, {"atom": "Hf93", "isotope": "Hf-177", "isotropic": 111.3, "principal_values": [93.2, 101.3, 139.4]}, {"atom": "Hf111", "isotope": "Hf-177", "isotropic": 36.8, "principal_values": [31.4, 35.3, 43.6]}, {"atom": "Hf126", "isotope": "Hf-177", "isotropic": -35.8, "principal_values": [-36.9, -36.1, -34.3]}], "localised_orbitals": [{"eV": 2.08, "spin": "up", "filling": 1.0, "share_on_the_near_atoms": 0.88, "largest_shares": {"Hf123": 0.23, "Hf126": 0.2, "Hf111": 0.12, "Hf93": 0.05}}, {"eV": 2.34, "spin": "down", "filling": 1.0, "share_on_the_near_atoms": 0.88, "largest_shares": {"Hf126": 0.24, "Hf123": 0.2, "Hf111": 0.14, "O146": 0.05}}, {"eV": 3.19, "spin": "up", "filling": 1.0, "share_on_the_near_atoms": 0.87, "largest_shares": {"Hf123": 0.31, "Hf93": 0.18, "Hf111": 0.08, "O196": 0.06}}, {"eV": 4.8, "spin": "down", "filling": 0.0, "share_on_the_near_atoms": 0.72, "largest_shares": {"Hf123": 0.16, "Hf111": 0.12, "Hf126": 0.1, "Hf110": 0.07}}, {"eV": 4.82, "spin": "up", "filling": 0.0, "share_on_the_near_atoms": 0.72, "largest_shares": {"Hf126": 0.12, "Hf123": 0.12, "Hf110": 0.11, "Hf111": 0.11}}, {"eV": 4.99, "spin": "down", "filling": 0.0, "share_on_the_near_atoms": 0.49, "largest_shares": {"Hf123": 0.1, "Hf126": 0.1, "Hf93": 0.06, "Hf115": 0.04}}], "included_correction_for_periodic_images_eV": 0.04, "near_atoms_angstrom": {"Hf123": [-1.71, -0.45, -0.72], "Hf126": [2.02, 0.0, -0.45], "Hf111": [-0.18, 2.1, 0.48], "O146": [-1.96, 1.13, 0.52], "O150": [1.61, 1.98, -0.41], "O136": [0.67, 1.4, 2.13], "O89": [2.2, -0.69, 1.65], "O196": [-0.84, -0.89, -2.64], "O205": [1.93, -1.61, -1.59], "Hf110": [0.5, -0.59, 2.88], "O132": [-2.45, -1.95, 0.31], "O133": [0.19, -3.2, 0.31], "O167": [1.79, 0.71, -2.62], "Hf93": [0.25, -2.78, -1.7], "O173": [-1.08, 2.0, -2.49], "O141": [-1.48, 0.11, 3.12], "O84": [-0.73, -2.32, 2.71], "O171": [-0.64, 3.8, -0.66], "O144": [-3.4, -0.48, -1.9], "O139": [-1.22, 3.38, 1.74], "O192": [3.98, 0.43, 0.02], "Hf105": [-3.25, 1.07, 2.17], "O189": [-4.35, 0.17, 0.59], "O165": [-1.4, -3.44, -2.74], "O152": [1.21, -3.13, -3.57], "Hf98": [-4.42, -1.85, 1.22], "O183": [1.05, -4.67, -1.42], "Hf117": [-5.36, 0.06, -1.28]}}, "change of HSE06's formation energy in a cell of twice the area, eV": 0.0, "higher_forms_without_the_electronic_search": {"HSE06": [{"eV_higher": 0.14, "net_spin_moment_mu_B": 1, "new_bonds_angstrom": {"Hf123–O133": 2.15}, "broken_bonds_angstrom": {"Hf99–O133": 3.48, "Hf123–O189": 3.38}}], "r²SCAN": [{"eV_higher": 0.16, "net_spin_moment_mu_B": 1, "new_bonds_angstrom": {"Hf123–O133": 2.16}, "broken_bonds_angstrom": {"Hf99–O133": 3.49, "Hf123–O189": 3.39}}]}}, {"charge": "−2", "formation_energy_eV": {"HSE06": 14.65, "HISS": 16.15, "r²SCAN": 13.5}, "in_HSE06": {"net_spin_moment_mu_B": 2, "atoms": [{"atom": "Hf126", "bonds_angstrom": {"O205": 1.986, "O150": 2.014, "O89": 2.127, "O192": 2.178, "O167": 2.72, "Hf123": 3.529}, "iao_charge": 1.14, "iao_charge_in_the_clean_stack": 1.57}, {"atom": "Hf123", "bonds_angstrom": {"O132": 1.991, "O146": 2.026, "O144": 2.114, "O196": 2.16, "Hf126": 3.529}, "iao_charge": 1.07, "iao_charge_in_the_clean_stack": 1.5}, {"atom": "Hf111", "bonds_angstrom": {"O136": 2.015, "O150": 2.018, "O146": 2.039, "O139": 2.086, "O171": 2.118}, "iao_charge": 1.13, "iao_charge_in_the_clean_stack": 1.43}, {"atom": "Hf93", "bonds_angstrom": {"O165": 2.045, "O183": 2.066, "O133": 2.066, "O205": 2.068, "O152": 2.102, "O196": 2.418}, "iao_charge": 1.31, "iao_charge_in_the_clean_stack": 1.5}, {"atom": "O189", "bonds_angstrom": {"Hf98": 2.113, "Hf105": 2.127, "Hf117": 2.137}, "bond_angles_degrees": [100.9, 101.8, 156.8], "iao_charge": -0.8, "iao_charge_in_the_clean_stack": -0.81}], "distances_across_the_defect_angstrom": {"Hf126–Hf111": 3.07, "Hf123–Hf111": 3.12, "Hf126–Hf123": 3.53}, "new_bonds_angstrom": {"Hf123–Hf126": 3.53}, "broken_bonds_angstrom": {"Hf123–O189": 3.14}, "largest_move_of_a_host_atom_angstrom": {"within 5 Å": 0.43, "beyond": 0.27}, "hirshfeld_spins": {"Hf123": 0.53, "Hf126": 0.32, "Hf93": 0.28, "Hf111": 0.2}, "hyperfine_couplings_MHz": [{"atom": "Hf123", "isotope": "Hf-177", "isotropic": 55.4, "principal_values": [47.5, 56.3, 62.4]}, {"atom": "Hf93", "isotope": "Hf-177", "isotropic": 46.9, "principal_values": [37.9, 41.6, 61.1]}, {"atom": "Hf126", "isotope": "Hf-177", "isotropic": -37.5, "principal_values": [-41.2, -36.5, -34.7]}, {"atom": "Hf111", "isotope": "Hf-177", "isotropic": 32.5, "principal_values": [28.6, 30.1, 38.7]}], "localised_orbitals": [{"eV": 1.89, "spin": "up", "filling": 1.0, "share_on_the_near_atoms": 0.87, "largest_shares": {"Hf123": 0.22, "Hf126": 0.21, "Hf111": 0.12, "Hf110": 0.06}}, {"eV": 2.54, "spin": "down", "filling": 1.0, "share_on_the_near_atoms": 0.88, "largest_shares": {"Hf126": 0.25, "Hf123": 0.21, "Hf111": 0.15, "Hf110": 0.06}}, {"eV": 3.17, "spin": "up", "filling": 1.0, "share_on_the_near_atoms": 0.88, "largest_shares": {"Hf123": 0.3, "Hf93": 0.17, "Hf111": 0.1, "Hf126": 0.07}}, {"eV": 3.74, "spin": "up", "filling": 1.0, "share_on_the_near_atoms": 0.88, "largest_shares": {"Hf126": 0.22, "Hf123": 0.14, "Hf110": 0.14, "Hf111": 0.09}}, {"eV": 4.89, "spin": "down", "filling": 0.0, "share_on_the_near_atoms": 0.71, "largest_shares": {"Hf123": 0.18, "Hf126": 0.13, "Hf93": 0.1, "Hf111": 0.09}}, {"eV": 5.03, "spin": "down", "filling": 0.0, "share_on_the_near_atoms": 0.66, "largest_shares": {"Hf126": 0.15, "Hf123": 0.12, "Hf110": 0.09, "Hf111": 0.07}}], "included_correction_for_periodic_images_eV": 0.16, "near_atoms_angstrom": {"Hf123": [-1.62, -0.42, -0.7], "Hf126": [1.87, -0.11, -0.26], "Hf111": [-0.16, 2.06, 0.5], "O146": [-1.99, 1.16, 0.51], "O150": [1.65, 1.89, -0.36], "O136": [0.7, 1.41, 2.2], "Hf110": [0.49, -0.62, 2.82], "O196": [-0.85, -0.87, -2.67], "O89": [2.27, -0.72, 1.74], "O205": [1.93, -1.55, -1.63], "O132": [-2.4, -1.96, 0.3], "O133": [0.2, -3.2, 0.29], "Hf93": [0.28, -2.79, -1.73], "O167": [1.67, 0.8, -2.82], "O141": [-1.48, 0.1, 3.12], "O173": [-1.09, 2.04, -2.58], "O84": [-0.74, -2.36, 2.73], "O171": [-0.64, 3.75, -0.68], "O144": [-3.39, -0.44, -1.85], "O139": [-1.2, 3.38, 1.74], "O192": [3.96, 0.41, 0.05], "Hf105": [-3.24, 1.07, 2.18], "O189": [-4.4, 0.18, 0.63], "O165": [-1.38, -3.45, -2.72], "O152": [1.22, -3.13, -3.58], "Hf98": [-4.39, -1.85, 1.2], "O183": [1.08, -4.67, -1.42], "Hf117": [-5.4, 0.07, -1.25]}}, "change of HSE06's formation energy in a cell of twice the area, eV": -0.03, "higher_forms_without_the_electronic_search": {"HSE06": [{"eV_higher": 0.03, "net_spin_moment_mu_B": 0, "new_bonds_angstrom": {"Hf112–O201": 2.68, "Hf123–Hf126": 3.43}, "broken_bonds_angstrom": {"Hf123–O189": 3.19}}, {"eV_higher": 0.07, "net_spin_moment_mu_B": 0, "new_bonds_angstrom": {"La27–O187": 2.94, "Hf93–O132": 2.19, "Hf129–O189": 2.43}, "broken_bonds_angstrom": {"La14–O47": 3.34, "Hf98–O132": 3.25, "Hf123–O189": 3.3}}], "r²SCAN": [{"eV_higher": 0.05, "net_spin_moment_mu_B": 0, "new_bonds_angstrom": {"La27–O187": 2.93, "Hf93–O132": 2.2, "Hf129–O189": 2.45}, "broken_bonds_angstrom": {"Hf98–O132": 3.22, "Hf123–O189": 3.28}}]}}], "to_add_to_HSE06's_formation_energies_eV": {"with O from amorphous HfO₂ that is in equilibrium with the element Hf": -5.2}, "agreement_of_the_functionals": {"formation_energies_of_one_sign": "4 of 5"}, "run_times": ["r²SCAN relaxation in our DFT code, 23 runs (209 to 210 atoms): 86 to 957 s each on 16 vCPUs (AMD EPYC, Intel Xeon, Intel Xeon 6975P-C).", "search of the defect's forms with the learned potential PET-MAD, 2 runs (209 atoms): 248 to 350 s each on 16 vCPUs (Intel Xeon).", "r²SCAN single point with a search for lower states in our DFT code, 6 runs (209 to 210 atoms): 409 to 2,068 s each on 16 vCPUs (AMD EPYC, Intel Xeon).", "r²SCAN rough single points on the proposed forms in our DFT code (209 atoms): 309 s on 16 vCPUs (Intel Xeon).", "relaxations with a learned potential, and not DFT, 10 runs (209 atoms): 9 to 15 s each on one shared H100.", "HSE06 relaxation in our DFT code, 2 runs (210 to 420 atoms): 26 to 34 s each on one H200.", "HSE06 single point with a search for lower states in our DFT code (210 atoms): 53 s on one H200.", "HSE06 relaxation in our DFT code, 5 runs (209 atoms): 656 to 1,798 s each on 16 vCPUs (AMD EPYC, AMD EPYC 9755, Intel Xeon).", "HSE06 relaxation in our DFT code, 5 runs (209 atoms): 796 to 2,505 s each on 32 vCPUs (AMD EPYC, Intel Xeon).", "HSE06 single point with a search for lower states in our DFT code, 6 runs (209 atoms): 1,620 to 11,144 s each on 32 vCPUs (AMD EPYC, Intel Xeon).", "HISS single point with a search for lower states in our DFT code, 5 runs (209 atoms): 73 to 187 s each on one H100.", "HISS single point with a search for lower states in our DFT code (210 atoms): 81 s on one H200.", "TASK single point with a search for lower states in our DFT code, 5 runs (209 atoms): 19 to 61 s each on one H100.", "TASK single point with a search for lower states in our DFT code (210 atoms): 364 s on 16 vCPUs (AMD EPYC).", "HSE06 single point with a search for lower states in our DFT code, 7 runs (209 atoms): 50 to 271 s each on one H100.", "r²SCAN relaxation in our DFT code (210 atoms): 14 s on one H100.", "HSE06 relaxation in our DFT code, 5 runs (419 atoms): 71 to 187 s each on one H100."]}